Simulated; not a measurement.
{"formula": "CsMnF4·2H2O", "space_group": "C2/c", "property": "electric field gradients and quadrupole couplings", "method": {"name": "r²SCAN+U (U = 1.7 eV on Mn)", "program": "dft", "known_error": "In our tests on 74 crystals, none a known magnet or with a U, 83 quadrupole couplings lay typically 10% from the measured ones, but small ones can be far off, and in four salts with nearly degenerate d orbitals Fe's Mössbauer splittings were mostly 1.6 to 3 times too large."}, "notes": ["The gradients are for atoms at rest. Vzz is the tensor's principal value of largest size. A coupling is the size of eQVzz/h, for the isotope's tabulated quadrupole moment Q (Stone, IAEA, INDC(NDS)-0833, 2021). A site's number counts its element's sites in the structure's order.", "The gradients are those of the magnetic state, whose order, uneven filling of the orbitals or slight distortion can give a site a gradient or an asymmetry that the structure's symmetry forbids. Where it makes a site's atoms differ, the largest is given. An NQR line leaves out the hyperfine field of that order, which would split it.", "Our tests had no ²H. Where water or a CH₃, NH₃ or NH₄ group turns, a measured coupling is an average, and can be far smaller.", "The remaining notes are on the crystal's structure and ground state.", "A measured crystal that otherwise matches it is reported with a distortion to a lower symmetry, which the calculated one lacks.", "In our tests on five chlorides and bromides, the gap in r²SCAN with a U was up to 1.5 eV too narrow. We have tested no fluoride, whose gap may be several eV too narrow.", "r²SCAN+U can choose the wrong magnetic order, or give one to a crystal that really has none."], "caution": "The crystal's structure or ground state is in some doubt; see the notes after the results.", "structure": {"cell": {"a": 11.971, "b": 6.576, "c": 9.31, "beta": 122.56}, "sites": [["Cs", "4e", 0, 0.2205, 0.25], ["Mn", "4c", 0.25, 0.25, 0], ["O", "8f", 0.1269, 0.3563, 0.7311], ["H", "8f", 0.0465, 0.2831, 0.6474], ["H", "8f", 0.1698, 0.405, 0.6728], ["F", "8f", 0.0968, 0.1675, 0.9885], ["F", "8f", 0.2326, 0.4899, 0.5644]], "relaxed_in": "r²SCAN+U (U = 1.7 eV on Mn)", "starting_structure": "a measured one from the Crystallography Open Database"}, "values": {"sites": {"Cs": {"Vzz_1e21_V_per_m2": 5.73, "asymmetry": 0.05, "isotope": "133Cs", "quadrupole_coupling_size_MHz": 0.475, "highest_NQR_line_MHz": 0.102}, "Mn": {"Vzz_1e21_V_per_m2": -4.98, "asymmetry": 0.06, "Vzz_axis": "at 89° to its shortest bond (to F)", "isotope": "55Mn", "quadrupole_coupling_size_MHz": 39.7, "highest_NQR_line_MHz": 11.9}, "O": {"Vzz_1e21_V_per_m2": -13.4, "asymmetry": 0.74, "isotope": "17O", "quadrupole_coupling_size_MHz": 8.31, "highest_NQR_line_MHz": 2.29}, "H1": {"Vzz_1e21_V_per_m2": 3.42, "asymmetry": 0.14, "isotope": "2H", "quadrupole_coupling_size_MHz": 0.236, "highest_NQR_line_MHz": 0.185}, "H2": {"Vzz_1e21_V_per_m2": 3.36, "asymmetry": 0.13, "isotope": "2H", "quadrupole_coupling_size_MHz": 0.232, "highest_NQR_line_MHz": 0.182}, "F1": {"Vzz_1e21_V_per_m2": 9.49, "asymmetry": 0.3}, "F2": {"Vzz_1e21_V_per_m2": 10.2, "asymmetry": 0.1}}}, "ground_state": {"method": "r²SCAN+U", "program": "dft", "energy_above_hull_meV_per_atom": 0, "magnetic_order": "ferromagnetic", "kind_of_order_is_decided_in_this_method": false}, "notes_on_the_results": {"notes": ["Among the atoms of Mn, Vzz lies along 2 different directions.", "By Löwdin's projections, Mn's d orbitals hold 4.87 electrons, and dxy + dx²−y² − (dxz + dyz)/2 − dz² is −0.51, with z along the axis of Vzz. These counts move charge from anions to cations, so they compare only between sites with like neighbours, and to about 0.03 electron. A positive imbalance makes Vzz more positive, but uneven p orbitals, which aren't counted, often outweigh it.", "The remaining notes are on the crystal's structure and ground state.", "The crystal's relaxation began in space group C2 with 24 atoms in the primitive cell, and ended within 0.03 Å of the higher symmetry of space group C2/c.", "The magnetic order is undecided, since the lowest states are too close to rank with confidence.", "The gap depends on the order: in r²SCAN+U and on the same k-points, another state, with opposed spins and no net moment, has a gap that is 0.08 eV wider.", "The electrons with a U may settle in several states, and this is the lowest that a search found in this cell."]}, "run_times": {"this_property": ["r²SCAN+U single point with electric field gradients (24 atoms, 144 k-points, spin-polarised): 38 s on 16 vCPUs (AMD EPYC).", "r²SCAN+U single point (24 atoms, 144 k-points, spin-polarised): 40 s on 16 vCPUs (AMD EPYC).", "Together these used 21 vCPU-minutes."]}}